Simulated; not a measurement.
{"formula": "Cs2PrSmSe4", "space_group": "P2/m", "property": "effective masses", "method": {"name": "r²SCAN+rVV10 without spin–orbit coupling or phonons, as the bare bands' conductivity masses, averaged over each edge's carriers at 300 K", "program": "Our DFT code and BoltzTraP2 26.3.1", "known_error": "We have no test with 4f electrons in the core, and in our tests against HSE06 with spin–orbit coupling, r²SCAN's mean masses were 8% off for the electrons of 12 semiconductors and 13% off for the holes of nine, which were mostly too light."}, "notes": ["A carrier's mass is the harmonic mean over directions.", "The distance to the next band is the least at one k-point, among the states within 0.1 eV of the edge.", "Real 4f levels, which are left out, can lie within the gap, and then take the place of a band edge.", "Coordinates of k are in the reciprocal axes of the conventional cell.", "The remaining notes are on the crystal's structure and ground state.", "Pr and Sm are calculated as trivalent, with their 4f electrons held in the core, so those moments and levels are left out. Their PAW files are pslibrary's, regenerated with an added f projector that was set by agreement with VASP.", "Sm's empty 4f level may really lie below the conduction band, and narrow the gap.", "The gap in r²SCAN+rVV10 is usually too narrow, unless a real 4f level lies inside it."], "structure": {"cell": {"a": 7.513, "b": 4.339, "c": 8.71, "beta": 106.69}, "sites": [["Cs", "1a", 0, 0, 0], ["Cs", "1e", 0.5, 0.5, 0], ["Pr", "1f", 0, 0.5, 0.5], ["Sm", "1g", 0.5, 0, 0.5], ["Se", "2m", 0.2356, 0, 0.6929], ["Se", "2n", 0.2745, 0.5, 0.3091]], "relaxed_in": "r²SCAN+rVV10", "starting_structure": "a calculated one from the Alexandria database"}, "values": {"electron_mass_mₑ": 0.5, "electron_masses_by_direction_mₑ": {"along b": 0.45, "at 3° from a": 0.46, "at 3° from the normal to the ab plane": 0.62}, "electron_density_of_states_mass_mₑ": 1.1, "effective_density_of_conduction_states_at_300_K_per_cm3": 2.8e+19, "conduction_bottom_at": "zone-boundary point k = (0.5, 0.5, −0.5)", "distance_to_the_next_conduction_band_eV": 0.01, "hole_mass_mₑ": 0.77, "hole_masses_by_direction_mₑ": {"along a": 0.55, "along b": 0.56, "normal to the ab plane": 3.4}, "hole_density_of_states_mass_mₑ": 1.5, "effective_density_of_valence_states_at_300_K_per_cm3": 4.5e+19, "valence_top_at": "Γ", "distance_to_the_next_valence_band_eV": 0.0}, "ground_state": {"method": "r²SCAN+rVV10", "program": "our DFT code", "energy_above_hull_meV_per_atom": 3, "magnetic_order_without_4f_moments": "none"}, "notes_on_the_results": {"notes": ["The conduction band comes within 0.02 eV of its bottom at Γ too.", "Two bands meet at the valence top, to within 5 meV."]}, "run_times": {"this_property": ["Our DFT code, r²SCAN+rVV10 single point with band energies, 6 runs (8 atoms, 36 k-points): from 10 s (bands at 63 k-points) to 27 s (bands at 320 k-points) on 16 vCPUs (Intel Xeon), summing to 92 s.", "BoltzTraP2, band interpolation and Boltzmann transport (8 atoms, 6 bands, 671 irreducible k-points): 32 s on 4 vCPUs (AMD EPYC).", "Together these used 27 vCPU-minutes."]}}